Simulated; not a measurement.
{"material": "Si/Si₀.₆₅₆₂₅Ge₀.₃₄₃₇₅ on Si₀.₉₃₇₅Ge₀.₀₆₂₅(001)", "family": "junctions of silicon, germanium and tin", "design": {"substrate": "Si0.9375Ge0.0625", "face": "001", "first": "Si", "second": "Si0.65625Ge0.34375"}, "junction": "Si/Si₀.₆₅₆₂₅Ge₀.₃₄₃₇₅ on Si₀.₉₃₇₅Ge₀.₀₆₂₅(001)", "substrate": "Si0.9375Ge0.0625", "face": "001", "method": "VASP. Each layer is strained to the substrate's lattice and relaxed in r²SCAN+rVV10. Its band edges are HSE06's, plus the shift that spin–orbit coupling gives the valence edge in r²SCAN. A superlattice of the two, relaxed in r²SCAN, lines them up. An alloy's conduction edge is the centre of its lowest unfolded valley. Its valence edge comes from the centre of its cell's three top levels, split again by the standard three-band formula, with its parents' calculated splitting under this strain and the cell's own strength of spin–orbit coupling.", "check_against_measurements": {"summary": "Against 19 measured junctions on (001), the barrier for holes missed by 0.10 eV on average, which passed narrowly. Most were measured by only one laboratory each, 17 have pure silicon as one side, and only three differ in tin, by up to 10%. The four barriers for electrons all join silicon to alloys with at most 35% germanium, so those in germanium-rich or tin alloys are unchecked, as are junctions of germanium with its tin alloys, the (110) face and the gaps.", "properties": {"barrier for holes": {"bar": "met", "least_change_taken_as_resolved": "0.2 eV"}, "barrier for electrons": {"bar": "missed, with only four measured junctions against the six needed, though those were 0.05 eV off on average", "least_change_taken_as_resolved": "0.2 eV"}}}, "limits": "The atoms are at rest and the interfaces abrupt. Each layer is taken as coherent and uniform, whether or not it could be grown so. This method's gaps are mostly too small, by up to about 0.3 eV in cubic III–V compounds, 0.5 in cubic II–VI ones and 0.9 in ZnO, so it can close a narrow gap that is really open. Against the centre of the top levels in cells of 256 atoms, in r²SCAN without spin–orbit coupling, an alloy's valence edge was mostly within 0.04 eV, but up to 0.12 too low in alloys of very unlike anions, whose highest, partly localised level lay up to 0.18 above it. The small cell also mixes the valleys, so the conduction edge can lie 0.3 eV above the cell's lowest level, and is then uncertain by about 0.1.", "definition": "A barrier is the step in energy that a carrier meets in passing from the first layer into the second, as the mean of the superlattice's two interfaces. For electrons it is the second layer's conduction edge less the first's, and for holes the first layer's valence edge less the second's.", "barriers_eV": {"HSE06": {"electrons": 0.154, "holes": -0.293}, "HSE06 with spin–orbit coupling": {"electrons": 0.154, "holes": -0.332}}, "alignment_as_calculated": "of type II, with electrons in the first layer and holes in the second, whose edges lie 0.75 eV apart, though its smaller barrier is near enough to zero for the method's error to change the type", "first_layer": {"material": "Si", "cell": "four atoms", "unstrained_a_by_Vegards_law_A": 5.432, "mean_strain_in_plane_percent": 0.24, "strain_along_growth_axis_percent": -0.22, "mean_tensile_stress_in_plane_GPa": 0.4, "mean_bond_lengths_A": {"Si–Si": 2.354}, "band_gap_eV": {"HSE06": 1.091, "HSE06 with spin–orbit coupling": 1.083}, "HSE06_valleys_above_conduction_edge_eV": {"Δ": [0.04, 0.04, 0.0], "X": [0.19, 0.19, 0.15], "L": [1.11, 1.11, 1.11, 1.11], "Γ": [2.19]}, "r2SCAN_splitting_of_top_two_valence_bands_eV": 0.027, "structure_before_relaxing": {"cell_A": [[3.85, 0.0, 0.0], [0.0, 3.85, 0.0], [0.0, 0.0, 5.42]], "symbols": ["Si", "Si", "Si", "Si"], "positions_A": [[0.0, 0.0, 0.677], [1.925, 0.0, 2.032], [1.925, 1.925, 3.387], [0.0, 1.925, 4.742]]}, "structure_after_relaxing": {"cell_A": [[3.85, 0.0, 0.0], [0.0, 3.85, 0.0], [0.0, 0.0, 5.42]], "symbols": ["Si", "Si", "Si", "Si"], "positions_A": [[0.0, 0.0, 0.677], [1.925, 0.0, 2.032], [1.925, 1.925, 3.387], [0.0, 1.925, 4.742]]}}, "second_layer": {"material": "Si0.65625Ge0.34375", "cell": "one special quasirandom structure of 32 atoms", "unstrained_a_by_Vegards_law_A": 5.507, "mean_strain_in_plane_percent": -1.13, "strain_along_growth_axis_percent": 0.64, "mean_tensile_stress_in_plane_GPa": -1.7, "mean_bond_lengths_A": {"Ge–Ge": 2.423, "Si–Ge": 2.381, "Si–Si": 2.349}, "band_gap_eV": {"HSE06": 0.951, "HSE06 with spin–orbit coupling": 0.904}, "HSE06_valleys_above_conduction_edge_eV": {"Δ": [0.0, 0.0, 0.14], "X": [0.12, 0.13, 0.23], "L": [0.75, 0.73, 0.73, 0.75], "Γ": [2.08]}, "splitting_of_top_two_valence_bands_from_its_parents_under_this_strain_eV": 0.063, "small_cells_own_highest_level_above_the_valence_edge_eV": -0.002, "structure_before_relaxing": {"cell_A": [[7.7, 0.0, 0.0], [0.0, 7.7, 0.0], [0.0, 0.0, 11.132]], "symbols": ["Si", "Si", "Si", "Ge", "Si", "Si", "Si", "Si", "Ge", "Ge", "Ge", "Si", "Ge", "Si", "Si", "Si", "Si", "Ge", "Ge", "Si", "Si", "Si", "Si", "Ge", "Ge", "Si", "Ge", "Si", "Si", "Si", "Ge", "Si"], "positions_A": [[0.0, 0.0, 0.696], [1.925, 0.0, 2.087], [1.925, 1.925, 3.479], [0.0, 1.925, 4.87], [0.0, 0.0, 6.262], [1.925, 0.0, 7.653], [1.925, 1.925, 9.045], [0.0, 1.925, 10.436], [0.0, 3.85, 0.696], [1.925, 3.85, 2.087], [1.925, 5.775, 3.479], [0.0, 5.775, 4.87], [0.0, 3.85, 6.262], [1.925, 3.85, 7.653], [1.925, 5.775, 9.045], [0.0, 5.775, 10.436], [3.85, 0.0, 0.696], [5.775, 0.0, 2.087], [5.775, 1.925, 3.479], [3.85, 1.925, 4.87], [3.85, 0.0, 6.262], [5.775, 0.0, 7.653], [5.775, 1.925, 9.045], [3.85, 1.925, 10.436], [3.85, 3.85, 0.696], [5.775, 3.85, 2.087], [5.775, 5.775, 3.479], [3.85, 5.775, 4.87], [3.85, 3.85, 6.262], [5.775, 3.85, 7.653], [5.775, 5.775, 9.045], [3.85, 5.775, 10.436]]}, "structure_after_relaxing": {"cell_A": [[7.7, 0.0, 0.0], [0.0, 7.7, 0.0], [0.0, 0.0, 11.085]], "symbols": ["Si", "Si", "Si", "Ge", "Si", "Si", "Si", "Si", "Ge", "Ge", "Ge", "Si", "Ge", "Si", "Si", "Si", "Si", "Ge", "Ge", "Si", "Si", "Si", "Si", "Ge", "Ge", "Si", "Ge", "Si", "Si", "Si", "Ge", "Si"], "positions_A": [[0.033, 0.007, 0.66], [1.929, 0.021, 2.058], [1.954, 1.89, 3.468], [0.029, 1.894, 4.858], [0.002, -0.021, 6.266], [1.925, -0.007, 7.621], [1.905, 1.918, 8.975], [0.001, 1.901, 10.35], [-0.018, 3.844, 0.661], [1.925, 3.83, 2.109], [1.926, 5.816, 3.498], [0.0, 5.803, 4.886], [0.01, 3.872, 6.267], [1.949, 3.856, 7.652], [1.932, 5.782, 9.002], [0.028, 5.8, 10.377], [3.819, -0.02, 0.677], [5.773, -0.008, 2.028], [5.744, 1.939, 3.467], [3.822, 1.92, 4.879], [3.846, 0.006, 6.25], [5.774, 0.019, 7.595], [5.796, 1.91, 8.975], [3.85, 1.895, 10.355], [3.868, 3.873, 0.678], [5.777, 3.859, 2.079], [5.775, 5.762, 3.497], [3.85, 5.779, 4.906], [3.838, 3.843, 6.251], [5.751, 3.829, 7.627], [5.769, 5.789, 9.003], [3.822, 5.804, 10.383]]}}, "superlattice_before_relaxing": {"cell_A": [[7.7, 0.0, 0.0], [0.0, 7.7, 0.0], [0.0, 0.0, 32.887]], "symbols": ["Si", "Si", "Si", "Si", "Si", "Si", "Si", "Si", "Si", "Si", "Si", "Si", "Si", "Si", "Si", "Si", "Si", "Si", "Si", "Si", "Si", "Si", "Si", "Si", "Si", "Si", "Si", "Si", "Si", "Si", "Si", "Si", "Si", "Si", "Si", "Si", "Si", "Si", "Si", "Si", "Si", "Si", "Si", "Si", "Si", "Si", "Si", "Si", "Si", "Si", "Si", "Ge", "Si", "Si", "Si", "Si", "Ge", "Ge", "Ge", "Si", "Ge", "Si", "Si", "Si", "Si", "Ge", "Ge", "Si", "Si", "Si", "Si", "Ge", "Ge", "Si", "Ge", "Si", "Si", "Si", "Ge", "Si", "Si", "Si", "Si", "Ge", "Ge", "Ge", "Ge", "Si", "Si", "Ge", "Ge", "Si", "Ge", "Si", "Ge", "Si"], "positions_A": [[0.0, 0.0, 0.677], [1.925, 0.0, 2.032], [1.925, 1.925, 3.387], [0.0, 1.925, 4.742], [0.0, 0.0, 6.097], [1.925, 0.0, 7.452], [1.925, 1.925, 8.807], [0.0, 1.925, 10.162], [0.0, 0.0, 11.517], [1.925, 0.0, 12.872], [1.925, 1.925, 14.227], [0.0, 1.925, 15.582], [0.0, 3.85, 0.677], [1.925, 3.85, 2.032], [1.925, 5.775, 3.387], [0.0, 5.775, 4.742], [0.0, 3.85, 6.097], [1.925, 3.85, 7.452], [1.925, 5.775, 8.807], [0.0, 5.775, 10.162], [0.0, 3.85, 11.517], [1.925, 3.85, 12.872], [1.925, 5.775, 14.227], [0.0, 5.775, 15.582], [3.85, 0.0, 0.677], [5.775, 0.0, 2.032], [5.775, 1.925, 3.387], [3.85, 1.925, 4.742], [3.85, 0.0, 6.097], [5.775, 0.0, 7.452], [5.775, 1.925, 8.807], [3.85, 1.925, 10.162], [3.85, 0.0, 11.517], [5.775, 0.0, 12.872], [5.775, 1.925, 14.227], [3.85, 1.925, 15.582], [3.85, 3.85, 0.677], [5.775, 3.85, 2.032], [5.775, 5.775, 3.387], [3.85, 5.775, 4.742], [3.85, 3.85, 6.097], [5.775, 3.85, 7.452], [5.775, 5.775, 8.807], [3.85, 5.775, 10.162], [3.85, 3.85, 11.517], [5.775, 3.85, 12.872], [5.775, 5.775, 14.227], [3.85, 5.775, 15.582], [0.033, 0.007, 16.92], [1.929, 0.021, 18.317], [1.954, 1.89, 19.728], [0.029, 1.894, 21.117], [0.002, 7.679, 22.525], [1.925, 7.693, 23.88], [1.905, 1.918, 25.235], [0.001, 1.901, 26.61], [7.683, 3.844, 16.921], [1.925, 3.83, 18.368], [1.926, 5.816, 19.758], [0.0, 5.803, 21.145], [0.01, 3.872, 22.526], [1.949, 3.856, 23.912], [1.932, 5.782, 25.262], [0.028, 5.8, 26.637], [3.819, 7.68, 16.937], [5.773, 7.692, 18.287], [5.744, 1.939, 19.726], [3.822, 1.92, 21.138], [3.846, 0.006, 22.51], [5.774, 0.019, 23.855], [5.796, 1.91, 25.234], [3.85, 1.895, 26.614], [3.868, 3.873, 16.938], [5.777, 3.859, 18.339], [5.775, 5.762, 19.756], [3.85, 5.779, 21.166], [3.838, 3.843, 22.51], [5.751, 3.829, 23.886], [5.769, 5.789, 25.262], [3.822, 5.804, 26.642], [0.033, 0.007, 28.005], [1.929, 0.021, 29.402], [1.954, 1.89, 30.813], [0.029, 1.894, 32.202], [7.683, 3.844, 28.006], [1.925, 3.83, 29.453], [1.926, 5.816, 30.843], [0.0, 5.803, 32.23], [3.819, 7.68, 28.022], [5.773, 7.692, 29.372], [5.744, 1.939, 30.811], [3.822, 1.92, 32.223], [3.868, 3.873, 28.023], [5.777, 3.859, 29.424], [5.775, 5.762, 30.841], [3.85, 5.779, 32.25]]}, "superlattice_after_relaxing": {"cell_A": [[7.7, 0.0, 0.0], [0.0, 7.7, 0.0], [0.0, 0.0, 32.887]], "symbols": ["Si", "Si", "Si", "Si", "Si", "Si", "Si", "Si", "Si", "Si", "Si", "Si", "Si", "Si", "Si", "Si", "Si", "Si", "Si", "Si", "Si", "Si", "Si", "Si", "Si", "Si", "Si", "Si", "Si", "Si", "Si", "Si", "Si", "Si", "Si", "Si", "Si", "Si", "Si", "Si", "Si", "Si", "Si", "Si", "Si", "Si", "Si", "Si", "Si", "Si", "Si", "Ge", "Si", "Si", "Si", "Si", "Ge", "Ge", "Ge", "Si", "Ge", "Si", "Si", "Si", "Si", "Ge", "Ge", "Si", "Si", "Si", "Si", "Ge", "Ge", "Si", "Ge", "Si", "Si", "Si", "Ge", "Si", "Si", "Si", "Si", "Ge", "Ge", "Ge", "Ge", "Si", "Si", "Ge", "Ge", "Si", "Ge", "Si", "Ge", "Si"], "positions_A": [[-0.004, -0.02, 0.714], [1.93, -0.005, 2.046], [1.926, 1.924, 3.395], [-0.0, 1.925, 4.746], [-0.001, -0.001, 6.098], [1.924, -0.0, 7.453], [1.925, 1.927, 8.805], [-0.001, 1.927, 10.157], [0.002, 0.0, 11.503], [1.924, 0.001, 12.857], [1.924, 1.924, 14.214], [0.001, 1.9, 15.567], [0.009, 3.867, 0.7], [1.93, 3.853, 2.048], [1.931, 5.775, 3.402], [-0.003, 5.774, 4.744], [-0.0, 3.85, 6.099], [1.924, 3.85, 7.452], [1.925, 5.773, 8.805], [-0.0, 5.773, 10.157], [-0.003, 3.85, 11.514], [1.923, 3.85, 12.863], [1.921, 5.778, 14.21], [0.007, 5.802, 15.574], [3.852, 0.002, 0.685], [5.768, 0.001, 2.05], [5.773, 1.929, 3.395], [3.85, 1.926, 4.749], [3.851, 0.0, 6.102], [5.776, 0.0, 7.454], [5.776, 1.926, 8.805], [3.851, 1.928, 10.158], [3.849, -0.001, 11.505], [5.777, -0.001, 12.85], [5.777, 1.911, 14.215], [3.85, 1.903, 15.56], [3.84, 3.846, 0.671], [5.769, 3.848, 2.03], [5.769, 5.77, 3.392], [3.852, 5.773, 4.755], [3.85, 3.848, 6.103], [5.776, 3.849, 7.452], [5.775, 5.774, 8.805], [3.851, 5.772, 10.157], [3.854, 3.851, 11.517], [5.778, 3.852, 12.878], [5.78, 5.79, 14.221], [3.845, 5.8, 15.555], [0.031, 0.005, 16.947], [1.939, 0.02, 18.322], [1.958, 1.89, 19.732], [0.031, 1.894, 21.121], [0.003, 7.679, 22.528], [1.925, 7.693, 23.883], [1.905, 1.918, 25.234], [0.001, 1.901, 26.604], [7.679, 3.848, 16.947], [1.932, 3.834, 18.375], [1.933, 5.817, 19.766], [0.0, 5.804, 21.146], [0.011, 3.872, 22.528], [1.949, 3.857, 23.914], [1.931, 5.783, 25.261], [0.029, 5.799, 26.632], [3.822, 7.699, 16.924], [5.765, 7.697, 18.299], [5.742, 1.939, 19.74], [3.82, 1.92, 21.149], [3.846, 0.007, 22.518], [5.775, 0.02, 23.857], [5.796, 1.911, 25.233], [3.85, 1.893, 26.613], [3.873, 3.855, 16.934], [5.77, 3.857, 18.354], [5.768, 5.764, 19.764], [3.85, 5.78, 21.179], [3.838, 3.843, 22.518], [5.751, 3.83, 23.888], [5.768, 5.79, 25.262], [3.82, 5.806, 26.64], [0.033, 0.008, 27.995], [1.921, 0.022, 29.399], [1.947, 1.89, 30.811], [0.023, 1.917, 32.209], [7.684, 3.843, 27.997], [1.923, 3.828, 29.446], [1.918, 5.813, 30.834], [0.0, 5.781, 32.24], [3.818, 7.68, 28.024], [5.78, 7.691, 29.368], [5.75, 1.941, 30.799], [3.827, 1.917, 32.204], [3.867, 3.874, 28.017], [5.778, 3.859, 29.412], [5.783, 5.758, 30.833], [3.85, 5.781, 32.223]]}, "run_times": ["r²SCAN+rVV10 relaxation of a strained layer in VASP, 2 runs (4 to 32 atoms): 44 to 1,064 s each on 16 vCPUs (AMD EPYC).", "r²SCAN and HSE06 levels of a strained layer in VASP, 2 runs (4 to 32 atoms): 37 to 1,917 s each on 16 vCPUs (AMD EPYC).", "r²SCAN levels of a strained layer, without and with spin–orbit coupling, in VASP, 2 runs (4 to 32 atoms): 37 to 891 s each on 16 vCPUs (AMD EPYC, Intel Xeon).", "r²SCAN relaxation of the superlattice in VASP (96 atoms): 4,032 s on 60 vCPUs (Intel Xeon)."]}